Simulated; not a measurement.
{"material": "amorphous Y₅₀Ti₂₆Al₂₄ oxide", "family": "amorphous high-κ oxides", "design": {"base": "Y", "second": "Al", "second_percent": 24, "third": "Ti", "third_percent": 26, "fourth": null, "fourth_percent": 0, "nitrogen": 0}, "nominal_atomic_percent": {"Al": 9.13, "O": 61.98, "Ti": 9.89, "Y": 19.01}, "method": "One cell of this glass, which learned potentials quenched from the melt and DFT then relaxed. One cell's values scatter about the glass's. Springs kept the hot anions from pairing. So fast a quench leaves more disorder than a real glass has, and the composition may really crystallise or unmix. VASP then calculated the cells in r²SCAN+rVV10 at one k-point, without spin. A cell counts as relaxed if no force is over 0.15 eV/Å. A learned potential proposes how the ions follow a strain or a field, and directions in which it slides are pinned. That can leave one cell's modulus a fifth too high. The moduli are Voigt's averages, an upper bound. Neighbours are counted within 1.32 times the cation's usual distance to its three nearest anions, and their means are over the cations. The mean bond length averages each kind of bond's median. The formation energy is from the elements' crystals and molecules, whose runs had their own cutoff and k-meshes, with no correction. The electrons' responses are plain r²SCAN's. The spectrum is of independent electrons on a finer mesh, with the empty bands raised by HSE06's shift. Tauc's line is fitted where α is 30,000 to 200,000 per cm, and no gap is given where it ends well below the cells' lowest transitions. The index is at 633 nm, from ε∞ in a finite field, with that spectrum's dispersion.", "check_against_measurements": {"summary": "Against measurements on dense films and bulk glasses of oxides and oxynitrides, this method's mean error, and its root-mean-square error in a change, were: density 1% low and 5% (45 cases); Young's modulus 18% low and 21% (29 cases); index 1% high and 3% (34 cases); dielectric constant κ 3% low and 37% (76 cases); Tauc gap 13% low and 23% (31 cases, and 1 with no value). Over amorphous materials of all sorts, they were 1% high and 2% for 50 bond lengths, and 1% high and 13% for 53 coordination numbers. No formation energy or thermal conductivity was compared.", "properties": {"density": {"bar": "met", "least_change_taken_as_resolved": "12%"}, "Young's modulus": {"bar": "missed, with an error in a change of 21% (23% among films), against a bar of 11% and 64% for predicting no change", "least_change_taken_as_resolved": "26%"}, "refractive index": {"bar": "missed, with an error in a change of 4.1% among films, against a bar of 3.5% and 19% for predicting no change", "least_change_taken_as_resolved": "7%"}, "dielectric constant κ": {"bar": "missed, with an error in a change of 37% (45% among films), against a bar of 15% and 90% for predicting no change", "least_change_taken_as_resolved": "57%"}, "Tauc gap": {"bar": "missed, with an error in a change of 23%, against a bar of 9% and 39% for predicting no change", "least_change_taken_as_resolved": "26%"}, "mean bond length": {"bar": "missed, with an error in a change of 2.7% among films, against a bar of 2% and 22% for predicting no change", "least_change_taken_as_resolved": "4%"}, "mean coordination number": {"bar": "missed, with an error in a change of 13% (15% among films), against a bar of 10% and 69% for predicting no change", "least_change_taken_as_resolved": "17%"}}}, "atoms_in_the_cell": {"Al": 9, "O": 62, "Ti": 10, "Y": 19}, "density_g_per_cm3": 4.595, "youngs_modulus_gpa": 134.363, "mean_coordination": 6.026, "mean_bond_length_angstrom": 2.113, "formation_energy_ev_per_atom": -3.612, "bulk_modulus_gpa": 119.226, "shear_modulus_gpa": 51.199, "failures": [], "structure_from_the_learned_potential": {"cubic_cell_side_angstrom": 10.744, "positions_angstrom": {"Al": [[1.881, 8.241, 6.927], [0.307, 2.303, 4.217], [6.95, 8.981, 3.32], [7.869, 1.619, 10.539], [1.278, 1.698, 1.054], [6.871, 6.495, 4.364], [9.549, 2.672, 8.223], [1.105, 9.33, 0.945], [9.848, 4.924, 3.243]], "O": [[5.044, 2.796, 2.737], [4.523, 2.78, 6.411], [8.136, 5.115, 3.982], [6.335, 8.224, 7.795], [3.615, 5.588, 1.226], [5.095, 7.552, 0.228], [3.246, 8.202, 5.577], [5.2, 5.629, 3.572], [6.39, 5.744, 5.996], [8.17, 5.77, 7.983], [7.066, 2.621, 4.739], [2.561, 8.417, 0.464], [2.769, 2.456, 1.49], [2.209, 0.853, 7.582], [9.228, 8.116, 7.918], [3.852, 7.766, 2.761], [9.405, 10.414, 6.146], [0.844, 9.461, 8.126], [3.15, 1.87, 9.682], [8.648, 3.01, 9.676], [8.32, 7.356, 5.338], [9.307, 5.609, 10.601], [10.559, 4.021, 4.596], [7.466, 0.323, 9.314], [2.272, 3.018, 4.651], [3.674, 0.432, 5.402], [8.791, 9.058, 2.889], [8.446, 2.088, 6.96], [7.274, 1.705, 1.507], [6.131, 2.539, 10.063], [5.905, 8.18, 4.663], [0.953, 4.657, 2.005], [6.437, 0.346, 6.174], [4.832, 5.355, 8.667], [6.072, 9.478, 1.851], [0.662, 2.841, 10.495], [0.63, 1.345, 2.691], [3.686, 5.516, 5.993], [10.227, 4.162, 7.532], [4.423, 10.358, 0.103], [0.978, 1.142, 5.424], [7.237, 10.716, 3.894], [2.162, 3.399, 7.467], [1.008, 9.279, 5.63], [1.402, 0.139, 0.241], [2.312, 5.987, 3.966], [6.993, 7.2, 2.637], [9.366, 0.667, 0.314], [10.284, 6.63, 2.989], [1.046, 9.011, 2.696], [3.148, 8.189, 8.233], [6.42, 5.103, 0.999], [4.808, 10.535, 8.276], [6.572, 3.733, 7.589], [10.539, 8.446, 0.26], [0.962, 6.732, 6.938], [1.175, 5.706, 10.251], [7.991, 8.499, 10.381], [3.863, 10.706, 2.718], [10.653, 1.301, 8.316], [9.312, 3.919, 1.876], [9.379, 1.633, 4.241]], "Ti": [[5.088, 4.74, 6.975], [3.883, 6.82, 4.514], [10.68, 4.43, 0.495], [4.314, 9.277, 1.644], [2.892, 1.987, 6.167], [5.301, 6.379, 1.672], [1.692, 2.293, 8.824], [0.348, 10.742, 6.837], [8.121, 0.948, 5.478], [7.797, 7.365, 7.16]], "Y": [[7.024, 4.594, 9.625], [7.112, 3.63, 2.631], [4.981, 9.335, 6.469], [8.78, 7.384, 1.216], [4.669, 1.728, 0.746], [8.169, 4.185, 6.066], [1.458, 4.868, 5.952], [2.862, 10.191, 9.268], [6.094, 1.591, 7.976], [8.943, 0.514, 2.395], [9.511, 9.829, 9.53], [1.716, 6.8, 1.994], [3.322, 6.58, 9.807], [3.216, 4.016, 2.853], [2.077, 10.456, 3.992], [10.283, 6.251, 8.657], [10.071, 8.292, 4.46], [5.409, 1.238, 4.241], [6.139, 9.287, 9.777]]}}, "structure_relaxed_by_dft": {"cubic_cell_side_angstrom": 10.714, "positions_angstrom": {"Al": [[1.866, 8.217, 6.908], [0.307, 2.293, 4.208], [6.927, 8.962, 3.317], [7.836, 1.632, 10.518], [1.257, 1.697, 1.049], [6.847, 6.472, 4.345], [9.541, 2.666, 8.216], [1.095, 9.307, 0.933], [9.851, 4.896, 3.202]], "O": [[5.016, 2.807, 2.75], [4.52, 2.764, 6.352], [8.123, 5.112, 3.946], [6.316, 8.184, 7.78], [3.592, 5.576, 1.221], [5.085, 7.528, 0.212], [3.222, 8.185, 5.554], [5.191, 5.625, 3.567], [6.378, 5.712, 5.969], [8.169, 5.754, 7.949], [7.058, 2.624, 4.736], [2.554, 8.401, 0.449], [2.753, 2.445, 1.48], [2.201, 0.836, 7.563], [9.2, 8.113, 7.886], [3.845, 7.745, 2.745], [9.378, 10.392, 6.165], [0.854, 9.406, 8.108], [3.181, 1.875, 9.643], [8.649, 3.018, 9.671], [8.309, 7.318, 5.31], [9.257, 5.599, 10.565], [10.506, 3.998, 4.593], [7.446, 0.334, 9.29], [2.244, 3.007, 4.626], [3.66, 0.419, 5.397], [8.761, 9.034, 2.892], [8.438, 2.096, 6.953], [7.216, 1.691, 1.512], [6.134, 2.541, 10.043], [5.897, 8.154, 4.66], [0.892, 4.629, 2.022], [6.418, 0.346, 6.179], [4.823, 5.327, 8.638], [6.071, 9.461, 1.832], [0.672, 2.835, 10.456], [0.624, 1.34, 2.684], [3.677, 5.503, 5.961], [10.24, 4.154, 7.539], [4.42, 10.334, 0.099], [0.979, 1.144, 5.42], [7.2, 10.691, 3.895], [2.183, 3.38, 7.441], [1.005, 9.261, 5.616], [1.392, 0.145, 0.225], [2.284, 5.973, 3.947], [6.96, 7.187, 2.624], [9.339, 0.679, 0.323], [10.25, 6.615, 2.964], [1.033, 8.99, 2.682], [3.156, 8.152, 8.193], [6.394, 5.089, 0.994], [4.791, 10.497, 8.26], [6.56, 3.722, 7.567], [10.52, 8.4, 0.239], [0.941, 6.716, 6.897], [1.165, 5.698, 10.251], [7.98, 8.476, 10.343], [3.867, 10.687, 2.71], [10.621, 1.276, 8.313], [9.261, 3.882, 1.852], [9.358, 1.612, 4.242]], "Ti": [[5.086, 4.709, 6.941], [3.856, 6.8, 4.502], [10.605, 4.402, 0.476], [4.31, 9.255, 1.637], [2.873, 1.975, 6.144], [5.288, 6.366, 1.665], [1.709, 2.278, 8.805], [0.355, 10.71, 6.828], [8.098, 0.944, 5.49], [7.781, 7.345, 7.131]], "Y": [[7.011, 4.599, 9.593], [7.079, 3.628, 2.635], [4.964, 9.297, 6.459], [8.752, 7.372, 1.219], [4.672, 1.717, 0.774], [8.172, 4.178, 6.031], [1.447, 4.849, 5.938], [2.857, 10.141, 9.247], [6.051, 1.588, 7.973], [8.9, 0.514, 2.396], [9.488, 9.822, 9.493], [1.688, 6.767, 1.956], [3.32, 6.544, 9.777], [3.19, 4.008, 2.836], [2.079, 10.422, 3.976], [10.263, 6.273, 8.649], [10.061, 8.26, 4.446], [5.392, 1.257, 4.256], [6.127, 9.256, 9.75]]}}, "run_times": ["melt and quench on the learned potential PET-MAD-S 1.6 (with VASP's single points, to correct its pressure), 6 runs (100 atoms): 7,088 to 8,161 s each on 4 vCPUs (AMD EPYC).", "r²SCAN+rVV10 relaxation in VASP, 6 runs (100 atoms): 409 to 1,080 s each on 16 vCPUs (AMD EPYC).", "r²SCAN response to a field in VASP, 4 runs (100 atoms): 2,130 to 3,448 s each on 16 vCPUs (AMD EPYC).", "r²SCAN+rVV10 force constants in VASP, 4 runs (100 atoms): 585 to 1,401 s each on 16 vCPUs (AMD EPYC).", "r²SCAN+rVV10 elastic constants in VASP, 6 runs (100 atoms): 921 to 1,778 s each on 16 vCPUs (AMD EPYC).", "HSE06 levels in VASP, 4 runs (100 atoms): 233 to 417 s each on 16 vCPUs (AMD EPYC, Intel Xeon).", "r²SCAN optical spectrum in VASP, 4 runs (100 atoms): 675 to 1,312 s each on 16 vCPUs (AMD EPYC, Intel Xeon)."]}